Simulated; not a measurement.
{"formula": "MgTa4Ru5", "space_group": "P4/mmm", "property": "magnetic moments under pressure", "method": {"name": "r²SCAN, from cells of slightly less and more volume with the shape and atoms relaxed, at 0 K", "program": "dft", "known_error": "In our tests of r²SCAN on three strongly magnetic metals, the net moment's fall with pressure was within 12% of the measured one in two of them, but three times too small in YFe₂, and in 29 crystals whose d ln m/d ln V was 1 or more, another meta-GGA found no magnetic order in half, and typically differed by a factor of two in the rest."}, "notes": ["The values leave out spin–orbit coupling.", "The remaining notes are on the crystal's structure and ground state.", "The magnetic orders were compared without spin–orbit coupling, which is strong on Ru, and can change which is lowest."], "caution": "The crystal's structure or ground state is in some doubt; see the notes after the results.", "structure": {"cell": {"a": 3.163, "c": 15.653}, "sites": [["Mg", "1a", 0, 0, 0], ["Ta", "2g", 0, 0, 0.1952], ["Ta", "2g", 0, 0, 0.3999], ["Ru", "1d", 0.5, 0.5, 0.5], ["Ru", "2h", 0.5, 0.5, 0.1075], ["Ru", "2h", 0.5, 0.5, 0.3008]], "relaxed_in": "r²SCAN", "starting_structure": "a calculated one from the Open Quantum Materials Database"}, "values": {"log_moment_slope_with_log_volume": 4.12, "hydrostatic_bulk_modulus_GPa": 210}, "ground_state": {"method": "r²SCAN", "program": "dft", "energy_above_hull_meV_per_atom": 55, "magnetic_order": "ferromagnetic", "kind_of_order_is_decided_in_this_method": false}, "notes_on_the_results": {"notes": ["With 2% less and more volume (steps of 0.02 in ln V), and the shape and atoms relaxed, in the same magnetic order, the pressure changes by +4.41 and −3.98 GPa, which is a bulk modulus of 210 GPa. Each 1% of volume changes a by 0.32% and c by 0.37%.", "The integral of the spin density's size, which is 0.13 μB per atom, changes by −9.09% when squeezed and by +7.39% when stretched, so d ln m/d ln V is 4.12. The net moment changes by −0.084 and +0.056 μB per formula unit.", "The remaining notes are on the crystal's structure and ground state.", "The magnetic order is undecided, since the lowest states are too close to rank with confidence. DFT often gives a metal weak moments that the real one lacks, so this one's may not be real."]}, "run_times": {"this_property": ["r²SCAN relaxation in a fixed cell, 7 runs (10 atoms, 576 k-points, spin-polarised): from 23 s (4 steps) to 61 s (5 steps) on 16 vCPUs, summing to 4.8 min."]}}